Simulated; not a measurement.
{"formula": "LiGaSi", "space_group": "F-43m", "property": "large polarons", "method": {"name": "r²SCAN, by Fröhlich's model and Feynman's solution of it, from the band masses, the Born charges and the vibrations at Γ", "program": "dft", "known_error": "In our tests on six simple semiconductors and halides, the electrons' coupling lay within 20% of the value that follows from measurements in five (listed by Devreese, arXiv:cond-mat/0004497) and was half of it in CuCl (whose measured phonon we took from memory), and holes, edges of d or f bands and compounds of Pb, Bi or Po weren't tested."}, "notes": ["Masses are in electron masses, at the polar phonons' energy from each band edge, and α is the Fröhlich coupling. The model leaves out short-range forces, which can trap a carrier whatever its α.", "The remaining notes are on the crystal's structure and ground state.", "A real form can lie above another if it is made at high pressure or temperature. DFT can also misrank two forms, as r²SCAN puts rutile above anatase, and hcp Co above bcc."], "caution": "Some of these results are doubtful; see the notes after them.", "structure": {"cell": {"a": 5.828}, "sites": [["Li", "4a", 0, 0, 0], ["Ga", "4c", 0.25, 0.25, 0.25], ["Si", "4b", 0.5, 0.5, 0.5]], "relaxed_in": "r²SCAN", "starting_structure": "a calculated one from the Materials Project"}, "values": {"electron_frohlich_coupling": 0.074, "electron_polaron_binding_meV": 3.2, "electron_polaron_mass_m_e": 0.3, "hole_frohlich_coupling": 0.062, "hole_polaron_binding_meV": 2.7, "hole_polaron_mass_m_e": 0.17, "mean_longitudinal_polar_phonon_meV": 43}, "ground_state": {"method": "r²SCAN", "program": "dft", "energy_above_hull_meV_per_atom": 44, "magnetic_order": "none"}, "notes_on_the_results": {"notes": ["ε∞ is 17.37 and ε₀ is 19.8, and 1/ε∞ − 1/ε₀, as a mean over directions, is 0.00703. The longitudinal polar modes that screen most lie at about 43 meV.", "Electrons, at X: the conductivity mass is 0.29, and α uses ⟨√m⟩² = 0.35. Summed over the polar modes, α is 0.07, and with a mean phonon of 43 meV the length √(ħ/2mω) is 15.8 Å. The polaron is bound by 3.2 meV, and its mass is 0.30. With the band's anisotropy, the coupling adds to the polaron's mass, to first order, as α = 0.09 would in a round band. By direction and band, the masses run from about 0.19 to 2.2 or more, so one mass stands for them only roughly.", "Holes, at Γ: the conductivity mass is 0.17, and α uses ⟨√m⟩² = 0.25, over 3 bands. Summed over the polar modes, α is 0.06, and with a mean phonon of 43 meV the length √(ħ/2mω) is 18.9 Å. The polaron is bound by 2.7 meV, and its mass is 0.17. By direction and band, the masses run from about 0.054 to 2.7 or more, so one mass stands for them only roughly.", "Each band within 0.12 eV of an edge is calculated out to 0.4 Å⁻¹ from it, and interpolated smoothly between the calculated directions. The conductivity mass is from the carriers' mean squared speed in those bands, by Boltzmann's weights. Their kT is set to two fifths of the phonons' energy, so that a parabolic band's current would be carried at that energy.", "For the coupling and the range of masses, a band is taken as a parabola in each direction, which understates α and the polaron's mass where it flattens further out. Where it doesn't reach the phonons' energy, the parabola is fitted where it comes nearest to that, and is rough. In the coupling, a split-off band counts by its Boltzmann factor at 300 K, or is left out if it's over 0.04 eV away and flat in some direction. A polaron's mass is the conductivity mass times the factor that Feynman's whole solution gives for the ellipsoid that best fits its band.", "With so narrow a calculated gap, ε∞ and a light band's mass can be far off, and the polarons' values with them.", "The remaining notes are on the crystal's structure and ground state.", "Another structure of this formula, one built by analogy with a form of LiGaGe, in space group P6_3mc, lies 37 meV per atom below the crystal.", "In r²SCAN, a gap as narrow as this crystal's is often half the real one, or less."]}, "run_times": {"this_property": ["r²SCAN DFPT Γ-point phonons, permittivity and Born charges with their ground state (3 atoms, 7×7×7 k-mesh, 12×12×12 k-mesh for the density and further k-points of its own for the field's response): 52 s on 4 vCPUs (Intel Xeon).", "r²SCAN single point with band energies, 3 runs (3 atoms, 432 k-points): from 3 s (bands at 7 k-points) to 7 s (bands at 49 k-points) on 4 vCPUs (Intel Xeon), summing to 14 s.", "r²SCAN single point with band energies (3 atoms, 432 k-points, bands at 169 k-points): 9 s on 4 vCPUs (Intel Xeon).", "Together these used 5.0 vCPU-minutes."]}}